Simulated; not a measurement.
{"reaction": "Hf(NMe2)3(O2CH) → HfH(NMe2)3 + CO2", "what": "β-Hydride elimination from O2CH in tris(dimethylamido)(formato)hafnium, in the gas", "ligands": {"NMe2": "dimethylamido", "O2CH": "formato"}, "about": "Each species is calculated as one uncharged molecule in vacuum, in its lowest form found, whatever its form in a real solid, liquid or vapour. Molecules are chosen to fill series, and some have never been made.", "series": ["β-Hydride elimination from O2CH in M(NMe2)3(O2CH), in the gas", "β-Hydride elimination from X in Hf(NMe2)3X, in the gas"], "method": {"program": "The DFT code, in Gaussian basis sets, with all electrons and scalar relativity (X2C).", "structures": "Shapes, conformers and spins were searched with the learned potential OrbMol-v2. The lowest few of each spin were then relaxed in PBE0-D3(BJ), which also gave the harmonic vibrations. That used x2c-TZVPPall on C and H, and the energies' basis on other atoms.", "energies": "Single points on those structures, each with a search for lower electronic states, in x2c-TZVPPall (quadruple zeta from K on) with added diffuse functions, and with no counterpoise correction. Open shells are unrestricted, and so is a singlet where that lowers it. Each species has the spin that is lowest in ωB97M-V, which is the main method. ωB97M(2) is a double hybrid.", "CCSD(T)": "On restricted Hartree–Fock orbitals, in x2c-TZVPPall, plus MP2's change on going to x2c-QZVPPall with added diffuse functions. Hf to Hg instead have cc-pwCVTZ-PP and cc-pwCVQZ-PP, with core potentials. The valence is correlated, with any shells just under it, and the rest is frozen. It isn't extrapolated to a complete basis.", "thermal_terms": "An ideal gas at 1 bar, of rigid rotors with PBE0-D3(BJ)'s unscaled harmonic vibrations. The entropy of modes under about 100 cm⁻¹ is damped by Grimme's formula. Only one conformer counts, so entropies and free energies of floppy molecules are rough. All the methods share these terms, and the spin–orbit shift.", "charges_and_bond_orders": "Intrinsic charges and spin populations come from the DFT code's own form of intrinsic atomic orbitals, and bond orders are Wiberg–Mayer indices in similar orbitals.", "spin_orbit_coupling": "Its shift is that of self-consistent two-component PBE0, in a triple-zeta basis with spin–orbit core potentials on heavy atoms. A light degenerate radical has its first-order lowering instead, and a free F, Cl or Br atom has its hydride's shift plus that lowering (an atom's from the DFT code's built-in PBE atom)."}, "check_against_measurements": "This kind of step is unchecked, as the check had no such case. On 16 measured enthalpies of reductive elimination (of H2, CH4, SiH4 or a halogen, mostly from groups 13 and 14), ωB97M-V is off by a mean of 11 kJ/mol (3.7%), and passes the marks that were set beforehand.", "check_of_the_search": "Of 139 random reactions that were searched again, with 2.5 times the effort and other random starts, 0 of 263 species and 2 of 32 saddles came out over 4 kJ/mol lower. The largest fall in a barrier was 41 kJ/mol (13%). The reaction enthalpies moved by a mean of 0.1 kJ/mol (0.04%). That leaves out 1 whose repeat hadn't ended.", "products_less_reactants": {"enthalpy_at_298_K_kJ_per_mol": {"ωB97M-V": 178.4, "PBE0-D3(BJ)": 174.6, "r²SCAN-D4": 174.9, "ωB97M(2)": 177.6, "CCSD(T)": 185.5}, "agreement": "The 5 values agree on its sign. They span 11 kJ/mol, or 6% of ωB97M-V's.", "its_parts_kJ_per_mol": {"ωB97M-V electronic energy": 194.6, "spin–orbit shift": -0.7, "PBE0-D3(BJ) zero-point energy": -16.2, "heating to 298 K": 0.7}, "PBE0-D3(BJ)_entropy_at_298_K_J_per_mol_K": 142, "ωB97M-V_Gibbs_energy_at_1_bar_kJ_per_mol": {"298 K": 136, "500 K": 105, "700 K": 75}, "D3(BJ)_dispersion's_part_of_PBE0's_value_kJ_per_mol": 11.5}, "barrier": {"path": "One step, in the reactant's spin, in which a hydrogen moves from the ligand's β carbon to the centre, through a four-membered ring. No other mechanism was searched, and one may be faster.", "search": "It's the lowest found in 40 tries with the learned potential OrbMol-v2, refined in PBE0-D3(BJ). Only the potential's own saddle, which lies close by, was followed downhill to both sides.", "check_against_measurements": "This reaction counts as unchecked, as the check had too few cases like it. A check on 9 measured activation energies (of β-hydride elimination from alkyls of B, Al and Ga, and of the decay of SiH4, Si2H6 and GeH4) missed its marks, as only 5 gave a saddle in PBE0. With ωB97M-V added for such saddles, 9 of the same cases give one, and ωB97M-V is off by a mean of 10 kJ/mol (6.3%), and most on Si2H6, whose saddle lies under its products. Its changes between like molecules are 83% off, and too few are clear for a verdict.", "from_the_separate_reactants_to_the_saddle_without_tunnelling": {"enthalpy_at_298_K_kJ_per_mol": {"ωB97M-V": 181.7, "PBE0-D3(BJ)": 175.7, "r²SCAN-D4": 172.2, "ωB97M(2)": 180.9, "CCSD(T)": 189.3}, "agreement": "The 5 values agree on its sign. They span 17 kJ/mol, or 9% of ωB97M-V's.", "its_parts_kJ_per_mol": {"ωB97M-V electronic energy": 196.7, "spin–orbit shift": -0.4, "PBE0-D3(BJ) zero-point energy": -14.3, "heating to 298 K": -0.3}, "PBE0-D3(BJ)_entropy_at_298_K_J_per_mol_K": -1, "ωB97M-V_Gibbs_energy_at_1_bar_kJ_per_mol": {"298 K": 182, "500 K": 182, "700 K": 182}, "D3(BJ)_dispersion's_part_of_PBE0's_value_kJ_per_mol": 0.0}, "saddle_in_PBE0-D3(BJ)": {"imaginary_wavenumber_cm⁻¹": 205, "breaking": [{"bond": "C–H", "length_Å": 1.955, "order": 0.14}, {"bond": "Hf–O", "length_Å": 2.55, "order": 0.17}], "forming": [{"bond": "Hf–H", "length_Å": 1.923, "order": 0.59}], "moving_hydrogen's_intrinsic_charge_e": -0.37, "centre's_intrinsic_charge_e": 1.28, "atoms_Å": "Hf 0.000 0.000 0.000; C -1.079 -2.961 -0.522; N -0.869 -1.793 0.286; C -1.528 -1.849 1.568; H -2.146 -3.131 -0.728; H -0.565 -2.860 -1.479; H -0.695 -3.866 -0.031; H -1.351 -0.924 2.140; H -1.157 -2.676 2.189; H -2.617 -1.958 1.475; C 2.054 0.662 -2.258; N 0.711 0.299 -1.876; C -0.105 0.025 -3.037; H 2.533 -0.133 -2.848; H 2.677 0.840 -1.381; H 2.065 1.573 -2.872; H -1.111 -0.293 -2.755; H 0.333 -0.773 -3.654; H -0.210 0.912 -3.678; C 2.405 1.146 1.331; N 1.625 -0.061 1.188; C 2.137 -1.134 2.002; H 1.981 1.963 0.736; H 3.445 1.001 1.004; H 2.430 1.491 2.373; H 3.170 -1.390 1.726; H 1.527 -2.030 1.881; H 2.146 -0.865 3.068; O -2.277 0.782 -0.842; C -2.408 1.769 -0.202; O -2.814 2.752 0.248; H -0.758 1.562 0.827"}}, "rates": {"method": "Transition-state theory for this one path, with no tunnelling or recrossing. It's capped where the step or its reverse would outrun the collisions of hard spheres 5 Å across. It's the forward rate alone, in the high-pressure limit, so a small molecule at a reactor's pressure can be far slower, and a surface far faster. The rates aren't checked against measurements, and an error of 10 kJ/mol changes one 8-fold at 300 °C. The methods share their entropies, whose error can be tenfold too, and isn't in the spread.", "200 °C": {"log10_of_the_rate_per_s": {"ωB97M-V": -7.1, "PBE0-D3(BJ)": -6.4, "r²SCAN-D4": -6.0, "ωB97M(2)": -7.0, "CCSD(T)": -7.9}, "spread_across_methods_in_powers_of_ten": 1.9, "in_ωB97M-V": {"set_by": "the saddle", "ΔH_kJ_per_mol": 182, "log10_of_the_prefactor_of_exp(−ΔH/RT)_per_s": 13.0}}, "300 °C": {"log10_of_the_rate_per_s": {"ωB97M-V": -3.5, "PBE0-D3(BJ)": -3.0, "r²SCAN-D4": -2.6, "ωB97M(2)": -3.4, "CCSD(T)": -4.2}, "spread_across_methods_in_powers_of_ten": 1.6, "in_ωB97M-V": {"set_by": "the saddle", "ΔH_kJ_per_mol": 182, "log10_of_the_prefactor_of_exp(−ΔH/RT)_per_s": 13.0}}, "400 °C": {"log10_of_the_rate_per_s": {"ωB97M-V": -1.0, "PBE0-D3(BJ)": -0.5, "r²SCAN-D4": -0.2, "ωB97M(2)": -0.9, "CCSD(T)": -1.6}, "spread_across_methods_in_powers_of_ten": 1.3, "in_ωB97M-V": {"set_by": "the saddle", "ΔH_kJ_per_mol": 181, "log10_of_the_prefactor_of_exp(−ΔH/RT)_per_s": 13.1}}}, "species": [{"species": "Hf(NMe2)3(O2CH)", "name": "tris(dimethylamido)(formato)hafnium", "formula": "C7H19HfN3O2", "spin": "singlet", "starts_relaxed": {"by the learned potential": 32, "by DFT, until clearly higher": 2}, "in_PBE0-D3(BJ)": {"bonds_to_the_centre": [{"ligand": "NMe2", "count": 1, "distances_Å": {"Hf–N": 2.028}, "bond_order": 0.99, "relaxed_force_constant_N_per_m": 302, "ligand's_intrinsic_charge_e": -0.31}, {"ligand": "NMe2", "count": 2, "distances_Å": {"Hf–N": 2.01}, "bond_order": 1.02, "relaxed_force_constant_N_per_m": 314, "ligand's_intrinsic_charge_e": -0.29}, {"ligand": "O2CH", "count": 1, "binds": "by 2 of its 2 possible donor atoms", "distances_Å": {"Hf–O": [2.247, 2.31]}, "sum_of_those_bonds'_orders": 0.68, "ligand's_intrinsic_charge_e": -0.55}], "angles_degrees": {"N–Hf–N": [102, 103, 109], "N–Hf–O": [90, 95, 98, 121, 124, 147], "O–Hf–O": [57]}, "centre's_charge_e": {"intrinsic": 1.43, "Bader": 2.5}, "dipole_moment_D": 0.52, "highest_filled_level_eV": -6.05, "orbital_gap_eV": 5.61, "zero_point_energy_kJ_per_mol": 703.5, "entropy_at_298_K_J_per_mol_K": 602, "strongest_harmonic_infrared_bands_[cm⁻¹,km/mol]": [[989, 349], [1630, 274], [2969, 399], [2976, 268], [3005, 178]], "atoms_Å": "Hf 0.000 0.000 0.000; C -0.502 -3.016 -0.694; N -0.664 -1.905 0.208; C -1.448 -2.270 1.364; H -1.472 -3.398 -1.047; H 0.085 -2.722 -1.564; H 0.015 -3.857 -0.209; H -1.581 -1.419 2.038; H -0.967 -3.075 1.940; H -2.451 -2.621 1.085; C 2.035 0.093 -2.424; N 0.706 0.017 -1.882; C -0.318 -0.025 -2.899; H 2.264 -0.777 -3.056; H 2.772 0.126 -1.621; H 2.169 0.990 -3.046; H -1.319 -0.093 -2.450; H -0.209 -0.899 -3.556; H -0.309 0.873 -3.532; C 2.354 1.237 1.410; N 1.553 0.039 1.289; C 2.040 -1.014 2.145; H 1.980 2.032 0.761; H 3.402 1.045 1.138; H 2.349 1.626 2.438; H 3.081 -1.274 1.907; H 1.434 -1.913 2.029; H 2.017 -0.717 3.203; O -2.024 0.775 0.593; C -1.642 1.976 0.524; O -0.467 2.254 0.196; H -2.356 2.779 0.752"}}, {"species": "HfH(NMe2)3", "name": "tris(dimethylamido)hydridohafnium", "formula": "C6H19HfN3", "spin": "singlet", "starts_relaxed": {"by the learned potential": 32, "by DFT, until clearly higher": 1}, "in_PBE0-D3(BJ)": {"bonds_to_the_centre": [{"ligand": "H", "count": 1, "distances_Å": {"Hf–H": 1.872}, "bond_order": 0.78, "relaxed_force_constant_N_per_m": 151, "ligand's_intrinsic_charge_e": -0.39}, {"ligand": "NMe2", "count": 3, "distances_Å": {"Hf–N": 2.015}, "bond_order": 1.02, "relaxed_force_constant_N_per_m": 317, "ligand's_intrinsic_charge_e": -0.29}], "angles_degrees": {"H–Hf–N": [107, 108], "N–Hf–N": [111, 112]}, "centre's_charge_e": {"intrinsic": 1.27, "Bader": 2.35}, "dipole_moment_D": 2.06, "highest_filled_level_eV": -6.21, "orbital_gap_eV": 5.93, "zero_point_energy_kJ_per_mol": 656.1, "entropy_at_298_K_J_per_mol_K": 531, "strongest_harmonic_infrared_bands_[cm⁻¹,km/mol]": [[561, 232], [981, 352], [1633, 328], [2972, 527], [3013, 228]], "atoms_Å": "Hf 0.000 0.000 0.000; H -0.229 1.854 0.106; C -0.241 -0.043 -2.903; N 0.678 -0.415 -1.851; C 1.890 -1.005 -2.351; H 0.199 0.689 -3.593; H -0.562 -0.912 -3.495; H -1.146 0.421 -2.488; H 2.434 -0.319 -3.015; H 2.555 -1.274 -1.528; H 1.687 -1.920 -2.926; C 2.643 0.070 1.224; N 1.340 -0.526 1.411; C 1.273 -1.369 2.574; H 3.426 -0.688 1.081; H 2.934 0.696 2.078; H 2.654 0.721 0.340; H 0.275 -1.800 2.680; H 1.499 -0.811 3.494; H 1.990 -2.200 2.515; C -2.663 -1.676 -0.461; N -1.797 -0.849 0.334; C -2.336 -0.572 1.646; H -3.644 -1.207 -0.619; H -2.843 -2.650 0.015; H -2.220 -1.865 -1.441; H -1.659 0.076 2.220; H -3.300 -0.049 1.592; H -2.484 -1.489 2.233"}}, {"species": "CO2", "name": "carbon dioxide", "formula": "CO2", "smiles": "O=C=O", "spin": "singlet"}], "run_times": ["search over shapes, conformers and spins, with the learned potential OrbMol-v2, 3 runs (3 to 32 atoms): 7 to 540 s each on 4 vCPUs (AMD EPYC).", "PBE0-D3(BJ) relaxations and vibrations, in the DFT code, 2 runs (29 to 32 atoms): 204 to 974 s each on 16 vCPUs (AMD EPYC).", "single points in four functionals, with PBE0's charges and bond orders, in the DFT code, 3 runs (29 to 32 atoms): 120 to 310 s each on 16 vCPUs (AMD EPYC).", "PBE0-D3(BJ) relaxations and vibrations, in the DFT code (3 atoms): 24 s on 4 vCPUs (AMD EPYC).", "single points in four functionals, with PBE0's charges and bond orders, in the DFT code (3 atoms): 18 s on 4 vCPUs (AMD EPYC).", "PBE0 single points without and with spin–orbit coupling, in the DFT code, 2 runs (32 atoms): 43 to 45 s each on 16 vCPUs (AMD EPYC).", "CCSD(T) in a triple-zeta basis, and MP2 in a quadruple-zeta one, in the DFT code, 3 runs (29 to 32 atoms): 48 to 71 s each on one H200.", "PBE0 single points without and with spin–orbit coupling, in the DFT code (29 atoms): 20 s on 8 vCPUs (AMD EPYC).", "PBE0 single points without and with spin–orbit coupling, in the DFT code (3 atoms): 4 s on 4 vCPUs (AMD EPYC).", "CCSD(T) in a triple-zeta basis, and MP2 in a quadruple-zeta one, in the DFT code (3 atoms): 6 s on 4 vCPUs (AMD EPYC).", "search for the saddle point, with the learned potential OrbMol-v2 (32 atoms): 970 s on 4 vCPUs (AMD EPYC).", "PBE0-D3(BJ) saddle search and vibrations, in the DFT code (32 atoms): 479 s on 16 vCPUs (AMD EPYC)."]}